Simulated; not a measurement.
{"formula": "C22H28I4N4O2PtS2", "space_group": "P-1", "property": "effective masses", "method": {"name": "r²SCAN+rVV10 without spin–orbit coupling or phonons, as the bare bands' conductivity masses, averaged over each edge's carriers at 300 K", "program": "The DFT code and BoltzTraP2 26.3.1", "known_error": "We have no test on crystals of molecules, whose masses depend strongly on the functional, and whose real carriers often hop as small polarons."}, "notes": ["A carrier's mass is the harmonic mean over directions.", "The distance to the next band is the least at one k-point, among the states within 0.1 eV of the edge.", "Spin–orbit coupling on its heavy atoms can change the masses markedly.", "Values are capped at 50 mₑ. A heavier mass is only rough, and the interpolation's noise can make it far too light.", "Coordinates of k are in the reciprocal axes of the conventional cell.", "The remaining notes are on the crystal's structure and ground state.", "With spin–orbit coupling a gap in r²SCAN+rVV10 is usually too narrow, so it needn't be nearer the real one than the gap without."], "caution": "The crystal's structure or ground state is in some doubt; see the notes after the results.", "values": {"electron_mass_mₑ": 1.0, "electron_masses_by_direction_mₑ": {"at 2° from [110]": 0.43, "at 3° from [1−10]": 1.9, "normal to the ab plane": "over 50"}, "electron_density_of_states_mass_mₑ": 2.0, "effective_density_of_conduction_states_at_300_K_per_cm3": 7.1e+19, "conduction_bottom_at": "zone-boundary point k = (0, 0.5, 0)", "distance_to_the_next_conduction_band_eV": 0.55, "hole_mass_mₑ": 1.9, "hole_masses_by_direction_mₑ": {"at 11° from [110]": 0.74, "at 5° from [1−10]": 4.9, "normal to the ab plane": "over 50"}, "hole_density_of_states_mass_mₑ": 3.8, "effective_density_of_valence_states_at_300_K_per_cm3": 1.8e+20, "valence_top_at": "zone-boundary point k = (0.5, 0.5, 0.5)", "distance_to_the_next_valence_band_eV": 0.12}, "structure": {"cell": {"a": 8.438, "b": 9.267, "c": 9.941, "alpha": 76.25, "beta": 78.73, "gamma": 85.98}, "sites": [["N", "2i", 0.0126, 0.6704, 0.7187], ["N", "2i", 0.1026, 0.0944, 0.2844], ["H", "2i", 0.0333, 0.3186, 0.3711], ["H", "2i", 0.0448, 0.4924, 0.8848], ["H", "2i", 0.0577, 0.7122, 0.371], ["H", "2i", 0.1235, 0.6793, 0.2005], ["H", "2i", 0.1204, 0.0107, 0.2329], ["H", "2i", 0.1443, 0.5386, 0.3497], ["H", "2i", 0.1636, 0.468, 0.5801], ["H", "2i", 0.1782, 0.3278, 0.7308], ["H", "2i", 0.2245, 0.5674, 0.7763], ["H", "2i", 0.2687, 1.0031, 0.6431], ["H", "2i", 0.3124, 0.8726, 0.2495], ["H", "2i", 0.4431, 0.7884, 0.7277], ["H", "2i", 0.446, 0.382, 0.4285], ["H", "2i", 0.486, 0.6623, 0.3326], ["Pt", "1a", 0, 0, 0], ["C", "2i", 0.0145, 0.2142, 0.2233], ["C", "2i", 0.0647, 0.6296, 0.3082], ["C", "2i", 0.1019, 0.5371, 0.7752], ["C", "2i", 0.1035, 0.4225, 0.6886], ["C", "2i", 0.1724, 0.0839, 0.4019], ["C", "2i", 0.2742, 0.9504, 0.4433], ["C", "2i", 0.3145, 0.926, 0.5772], ["C", "2i", 0.3362, 0.8541, 0.3558], ["C", "2i", 0.4132, 0.8064, 0.6236], ["C", "2i", 0.436, 0.7346, 0.4025], ["C", "2i", 0.4744, 0.7104, 0.536], ["O", "2i", 0.1492, 0.1812, 0.4692], ["S", "2i", 0.0636, 0.7835, 0.9229], ["I", "2i", 0.3079, 0.0539, 0.9368], ["I", "2i", 0.4318, 0.3696, 0.9885]], "relaxed_in": "r²SCAN+rVV10", "starting_structure": "a measured one from the Crystallography Open Database"}, "ground_state": {"method": "r²SCAN+rVV10", "program": "dft", "energy_above_hull_meV_per_atom": 187, "magnetic_order": "none"}, "notes_on_the_results": {"notes": ["Electrons, whose edge lies at the zone-boundary point k = (0, 0.5, 0): 0.43 mₑ at 2° from [110], 1.88 at 3° from [1−10] and 88 normal to the ab plane, with a harmonic mean of 1.04. Their density-of-states mass, with all bands and valleys, is 1.99 mₑ. At the edge's own wavevector, the next band lies 0.72 eV higher. Among the states within 0.1 eV of the edge, that vertical distance falls to about 0.55 eV.", "Holes, whose edge lies at the zone-boundary point k = (0.5, 0.5, 0.5): 0.74 mₑ at 11° from [110], 4.86 at 5° from [1−10] and 100 normal to the ab plane, with a harmonic mean of 1.91. Their density-of-states mass, with all bands and valleys, is 3.76 mₑ. At the edge's own wavevector, the next band lies 0.23 eV lower. Among the states within 0.1 eV of the edge, that vertical distance falls to about 0.12 eV.", "The remaining notes are on the crystal's structure and ground state.", "In our tests on crystals of molecules, so narrow a gap in r²SCAN+rVV10 was typically 25 to 40% narrower than HSE06's."]}, "run_times": {"this_property": ["r²SCAN+rVV10 single point with band energies, 7 runs (63 atoms, 18 k-points): from 7 s (bands at 1 k-point) to 1.9 min (bands at 320 k-points) on 16 vCPUs, summing to 7.9 min.", "BoltzTraP2, band interpolation and Boltzmann transport (63 atoms, 4 bands, 813 irreducible k-points): 20 s on 4 vCPUs (Intel Xeon).", "Together these used 2.1 vCPU-hours."]}}